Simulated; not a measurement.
{"formula": "Na3CaMgCr3Si8O24", "space_group": "P2", "property": "magnetic ground state among collinear orders", "method": {"name": "r²SCAN+U (U = 1 eV on Cr)", "program": "dft", "known_error": "On oxides and halides with a U in our tests, it told rightly whether a magnet has a net moment or is an antiferromagnet in 158 of 184, missed measured ordered moments by 0.3 μB on average, and gave an order to 10 of 11 that really have none. Its competing phases and elements may have used any of our builds. Put on one zero, their energies agreed within 0.13 meV per atom in nine of ten, but about one magnetic run in fifty ended in another state."}, "notes": ["The moments are spins alone, and a site's is that within a sphere whose radius is about 0.4 of its atom's shortest bond.", "A label such as Cr1 counts that element's sites, in the structure's order.", "In our tests on oxides, the gap in r²SCAN with a U missed measured ones by 0.5 eV on average, and was about as often too wide as too narrow."], "caution": "Some of these results are doubtful; see the notes after them.", "structure": {"cell": {"a": 5.275, "b": 8.762, "c": 9.516, "beta": 104.82}, "sites": [["Na", "1a", 0, 0, 0], ["Na", "1b", 0, 0.0991, 0.5], ["Na", "1c", 0.5, 0.6044, 0], ["Ca", "1d", 0.5, 0.5026, 0.5], ["Mg", "1b", 0, 0.7149, 0.5], ["Cr", "1a", 0, 0.3962, 0], ["Cr", "1c", 0.5, 0.2081, 0], ["Cr", "1d", 0.5, 0.8952, 0.5], ["Si", "2e", 0.1905, 0.3927, 0.7105], ["Si", "2e", 0.1944, 0.7135, 0.2066], ["Si", "2e", 0.3075, 0.2072, 0.2899], ["Si", "2e", 0.3094, 0.8961, 0.7915], ["O", "2e", 0.0935, 0.7938, 0.85], ["O", "2e", 0.1028, 0.3166, 0.3519], ["O", "2e", 0.194, 0.5457, 0.1391], ["O", "2e", 0.2028, 0.5548, 0.6393], ["O", "2e", 0.226, 0.2224, 0.1131], ["O", "2e", 0.2351, 0.8882, 0.6157], ["O", "2e", 0.2724, 0.3803, 0.8874], ["O", "2e", 0.2851, 0.7204, 0.3836], ["O", "2e", 0.2995, 0.0439, 0.3602], ["O", "2e", 0.3044, 0.0619, 0.8617], ["O", "2e", 0.4036, 0.8151, 0.1431], ["O", "2e", 0.4033, 0.2887, 0.6484]], "relaxed_in": "r²SCAN+U (U = 1 eV on Cr)", "starting_structure": "a calculated one from the Materials Project"}, "values": {"magnetic_order": "ferromagnetic", "kind_of_order_is_decided_in_this_method": false, "net_moment_μB_per_formula_unit": 9.0, "magnetisation_T": 0.25, "site_moments_μB": {"Cr1": 2.43, "Cr2": 2.41, "Cr3": 2.44}, "list_of_orders": [{"order": "parallel spins", "energy_meV_per_magnetic_atom": 0}, {"order": "spins opposed in none of the Cr1–Cr2 pairs at 3.11 Å, all of the Cr2–Cr3 pairs at 5.49 Å and half of the Cr1–Cr3 pairs at 6.51 Å", "energy_meV_per_magnetic_atom": 0.1}, {"order": "spins opposed in none of the Cr1–Cr2 pairs at 3.11 Å, half of the Cr2–Cr3 pairs at 5.49 Å and half of the Cr1–Cr3 pairs at 6.51 Å", "energy_meV_per_magnetic_atom": 0.2}, {"order": "spins opposed in all of the Cr1–Cr2 pairs at 3.11 Å, all of the Cr2–Cr3 pairs at 5.49 Å and none of the Cr1–Cr3 pairs at 6.51 Å", "energy_meV_per_magnetic_atom": 2.1}]}, "ground_state": {"method": "r²SCAN+U", "program": "dft", "energy_above_hull_meV_per_atom": 1}, "notes_on_the_results": {"notes": ["By their coarse meshes of k-points, the list's energies can be several meV off.", "The magnetic order is undecided, since the lowest states are too close to rank with confidence. One of them has opposed spins and no net moment, and the values are for another.", "This is the lowest state found from 17 collinear starts. The list's distances and energies, per Cr, are from rougher runs with fewer k-points, on the structure relaxed from parallel spins. With the full k-points, and relaxed only where that promised a gain, the best other state lies 0.1 meV per Cr higher. The gap depends on the order: in r²SCAN+U and on the same k-points, another state, with opposed spins and no net moment, has a gap that is 0.15 eV wider. The list leaves out further states, from +0.2 up."]}}